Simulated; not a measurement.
{"formula": "La2Mg5Ag3", "space_group": "Cmc2_1", "property": "orbital make-up of the electronic states", "method": {"name": "r²SCAN, with Löwdin's projections of the states", "program": "our DFT code", "known_error": "In our tests on 61 crystals, our DFT code and VASP agreed within 0.05 eV on a centre and 1 point on a share nine times in ten, but another choice of orbitals often changes a share by 10 to 60% of itself, and typically moves a centre by 0.1 eV, or by 0.3 for an early metal's d and 0.7 for a metal's p."}, "notes": ["Our DFT code projects the states on free atoms' orbitals, made orthogonal by Löwdin's method, and our own script averages over energy, so counts and shares are approximate.", "A shell's centre is the mean energy of the middle 80% of its filled states, over all its element's atoms, and its marks are the means around their 10% and 90% points. Its count includes its share of the bonds, so a formally empty shell has one too.", "Energies are from the Fermi level, and states are counted down to −12 eV, or −17 for La 5d. A shell may have gaps between its marks, so its centre is a mean and needn't be a level. Weight in a distant band can pull a mark far out, and the centre too.", "Densities of states are of both spins, and are converged to about 5%, except beside narrow peaks and in dips. Those at the Fermi level are averaged over about 0.1 eV, so beside a steep edge they take in its tail.", "The d shell of La is wide enough to take in part of the neighbours' states, so its weight in the filled states and at the Fermi level can be too high.", "The f shell of La is empty in the free atom, so its count is mixed in from other states, and its weight in the filled states and at the Fermi level depends much on the projection."], "caution": "Some of these results are doubtful; see the notes after them.", "structure": {"cell": {"a": 4.823, "b": 27.051, "c": 7.38}, "sites": [["La", "4a", 0, 0.0207, 0], ["La", "4a", 0, 0.3245, 0.0705], ["Mg", "4a", 0, 0.1011, 0.3647], ["Mg", "4a", 0, 0.205, 0.8892], ["Mg", "4a", 0, 0.2124, 0.282], ["Mg", "4a", 0, 0.3705, 0.5429], ["Mg", "4a", 0, 0.4447, 0.1814], ["Ag", "4a", 0, 0.11, 0.7452], ["Ag", "4a", 0, 0.2688, 0.5905], ["Ag", "4a", 0, 0.4519, 0.7933]], "relaxed_in": "r²SCAN", "starting_structure": "a calculated one from the Alexandria database"}, "values": {"filled_shells": {"La 5d": {"electrons_per_atom": 2.8, "centre_eV": -1.51, "lower_mark_eV": -4.5, "upper_mark_eV": -0.2}, "La 4f": {"electrons_per_atom": 0.1, "centre_eV": -1.17, "lower_mark_eV": -4.8, "upper_mark_eV": -0.1}, "Ag 4d": {"electrons_per_atom": 9.8, "centre_eV": -5.22, "lower_mark_eV": -5.5, "upper_mark_eV": -5.0}}, "states_at_the_fermi_level_per_eV_per_atom": 0.68, "mean_states_per_eV_per_atom_in_ranges_from_the_fermi_level": {"−1.5 to 0 eV": 0.51, "−0.3 to 0 eV": 0.69, "0 to 0.3 eV": 0.7, "0 to 1.5 eV": 0.6}, "shares_at_the_fermi_level_percent": {"La 5d": 50, "La 4f": 4, "Ag 4d": 2, "the rest": 44}, "states_at_the_fermi_level_per_eV_per_atom_of_its_element": {"La 5d": 1.69, "La 4f": 0.13, "Ag 4d": 0.044}}, "ground_state": {"method": "r²SCAN", "program": "our DFT code", "energy_above_hull_meV_per_atom": 38, "magnetic_order": "none"}, "notes_on_the_results": {"notes": ["Within 1.5 eV of the Fermi level the density of states, per eV and atom and averaged over about 0.1 eV, is highest (0.89) at the upper end of that range. Within 1.5 eV of the Fermi level it is lowest (0.34) at −1.35 eV.", "The rest of the states lies in shells that aren't named, such as most elements' outer s, or in no orbital, as between the atoms. At the Fermi level it is so large that the named shells are a poor description. Most metals' empty p shells aren't projected on, so their neighbours' counts and shares take in part of that weight."]}, "run_times": {"this_property": ["Our DFT code, r²SCAN single point with density of states (20 atoms, 320 k-points, 1,764-point k-mesh for the density of states): 12 min on 16 vCPUs (Intel Xeon)."]}}